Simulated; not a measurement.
{"formula": "Ba6SnGe2", "space_group": "Immm", "property": "Mössbauer parameters", "of": {"nucleus": "119Sn"}, "method": {"name": "r²SCAN", "program": "dft", "known_error": "In our tests its isomer shifts missed 27 measured ones by 0.12 mm/s on average, and its splittings were typically a quarter off, and too large for tin(II)."}, "notes": ["The parameters are for atoms at rest. Velocities are for the γ ray of 23.87 keV. The splitting has the sign of eQVzz, for the excited level's tabulated quadrupole moment Q of −132 mb (Stone, IAEA, INDC(NDS)-0833, 2021). A site's number counts its element's sites in the structure's order.", "The hyperfine field rests on the calculated magnetic order, leaves out its orbital and dipolar parts, and isn't given as a value. At Sb in Pd₂MnSb it was 15% too large (Phys. Rev. C 13, OSTI 7362589).", "The isomer shift is against CaSnO₃ or SnO₂, from the density at the nucleus by a straight line that is fitted to the measured shifts of 27 sites. How well it ranks similar crystals hasn't been tested.", "Spin–orbit coupling is left out, which can move the gradients at and beside Sn. In our tests it moved some heavy elements' by next to nothing, and Bi's in Bi₂Se₃ by over half.", "The gradients are those of the magnetic state, whose order, uneven filling of the orbitals or slight distortion can give a site a gradient or an asymmetry that the structure's symmetry forbids.", "The remaining notes are on the crystal's structure and ground state.", "r²SCAN can choose the wrong magnetic order, or give one to a crystal that really has none."], "caution": "The crystal's structure or ground state is in some doubt; see the notes after the results.", "values": {"sites": {"Sn1": {"isomer_shift_mm_per_s": 1.97, "quadrupole_splitting_mm_per_s": 0.85, "Vzz_1e21_V_per_m2": -10.1, "asymmetry": 0.29, "Vzz_axis": "along b", "contact_hyperfine_field_T": null}, "Sn2": {"isomer_shift_mm_per_s": 1.93, "quadrupole_splitting_mm_per_s": -0.65, "Vzz_1e21_V_per_m2": 7.76, "asymmetry": 0.16, "Vzz_axis": "along b", "contact_hyperfine_field_T": null}}, "mean_isomer_shift_mm_per_s": 1.95}, "structure": {"cell": {"a": 10.885, "b": 11.63, "c": 11.988}, "sites": [["Ba", "8l", 0, 0.2019, 0.2266], ["Ba", "8m", 0.3017, 0, 0.329], ["Ba", "8n", 0.2865, 0.1787, 0], ["Sn", "2a", 0, 0, 0], ["Sn", "2c", 0.5, 0.5, 0], ["Ge", "4g", 0, 0.3772, 0], ["Ge", "4j", 0.5, 0, 0.1108]], "relaxed_in": "r²SCAN", "starting_structure": "a calculated one from the Alexandria database"}, "ground_state": {"method": "r²SCAN", "program": "dft", "energy_above_hull_meV_per_atom": 72, "magnetic_order": "antiferromagnetic"}, "notes_on_the_results": {"notes": ["At Sn1 the calculation gives a contact hyperfine field of zero.", "At Sn2 the calculation gives a contact hyperfine field of zero.", "By Löwdin's projections, Sn1's valence shell holds 1.42 s and 3.23 p electrons, of which the p orbital along the axis of Vzz holds 1.11 electrons, and the two across it 1.06 each on average; Sn2's valence shell holds 1.49 s and 3.33 p electrons, of which the p orbital along the axis of Vzz holds 1.07 electrons, and the two across it 1.13 each on average. These counts move charge from anions to cations, so they compare only between sites with like neighbours, and to about 0.03 electron. In our tests an imbalance of under 0.2 electron followed the gradient poorly. In a few test crystals an s electron was worth about +3.6 mm/s of shift, and a p electron −0.4.", "The remaining notes are on the crystal's structure and ground state.", "In r²SCAN, a gap as narrow as this crystal's is often half the real one, or less."]}, "run_times": {"this_property": ["r²SCAN single point with electric field gradients (18 atoms, 72 k-points, spin-polarised): 1.8 min on 16 vCPUs (Intel Xeon).", "r²SCAN single point (18 atoms, 72 k-points, spin-polarised): 66 s on 16 vCPUs (AMD EPYC).", "Together these used 47 vCPU-minutes."]}}